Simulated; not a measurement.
{"formula": "Ca3Mg4Au4", "space_group": "Immm", "property": "Mössbauer parameters", "of": {"nucleus": "197Au"}, "method": {"name": "r²SCAN", "program": "dft", "known_error": "Those of linear gold(I) were 11 to 38% too small, and those of square-planar gold(III) up to 1.9 mm/s off, most of all where the measured one is near zero."}, "notes": ["Spin–orbit coupling is left out, which can move the gradients at and beside Au. In our tests it moved some heavy elements' by next to nothing, and Bi's in Bi₂Se₃ by over half.", "Where the asymmetry is near 1, the signs and Vzz's axis say little.", "The line was fitted to shifts from −1.47 to +2.45 mm/s, so one outside that range may be further off."], "caution": "Some of these results are doubtful; see the notes after them.", "structure": {"cell": {"a": 4.255, "b": 7.99, "c": 14.854}, "sites": [["Ca", "2a", 0, 0, 0], ["Ca", "4j", 0.5, 0, 0.3823], ["Mg", "8l", 0, 0.3056, 0.3255], ["Au", "4h", 0, 0.1883, 0.5], ["Au", "4i", 0, 0, 0.2261]], "relaxed_in": "r²SCAN", "starting_structure": "a calculated one from the Alexandria database"}, "values": {"sites": {"Au1": {"isomer_shift_mm_per_s": null, "quadrupole_splitting_mm_per_s": 1.39, "Vzz_1e21_V_per_m2": 13.0, "asymmetry": 0.21, "Vzz_axis": "along a"}, "Au2": {"isomer_shift_mm_per_s": null, "quadrupole_splitting_mm_per_s": -0.88, "Vzz_1e21_V_per_m2": -7.26, "asymmetry": 0.95, "Vzz_axis": "along b"}}}, "ground_state": {"method": "r²SCAN", "program": "dft", "energy_above_hull_meV_per_atom": 13, "magnetic_order": "none"}, "notes_on_the_results": {"notes": ["The parameters are for atoms at rest. Velocities are for the γ ray of 77.3 keV. The splitting has the sign of eQVzz, for the ground level's tabulated quadrupole moment Q of +547 mb (Stone, IAEA, INDC(NDS)-0833, 2021). A site's number counts its element's sites in the structure's order.", "At Au1 the isomer shift comes out as +6.52 mm/s.", "At Au1, a coarser mesh of k-points changes the quadrupole splitting by 0.09 mm/s.", "At Au2 the isomer shift comes out as +6.35 mm/s.", "At Au2, a coarser mesh of k-points changes the quadrupole splitting by 0.06 mm/s.", "By Löwdin's projections in the DFT code, Au1's d orbitals hold 9.76 electrons, and dxy + dx²−y² − (dxz + dyz)/2 − dz² is 0.00, with z along the axis of Vzz; Au2's d orbitals hold 9.79 electrons, and dxy + dx²−y² − (dxz + dyz)/2 − dz² is −0.01, with z along the axis of Vzz. These counts move charge from anions to cations, so they compare only between sites with like neighbours, and to about 0.03 electron. A positive imbalance makes Vzz more positive, but uneven p orbitals, which aren't counted, often outweigh it.", "The isomer shift is against a source in Pt, from the density at the nucleus by a straight line that is fitted to the measured shifts of 12 sites. It misses those by nearly a fifth of their range, so the shift isn't given as a value."]}, "run_times": {"this_property": ["r²SCAN single point with electric field gradients (11 atoms, 960 k-points): 60 s on 4 vCPUs (Intel Xeon).", "r²SCAN single point with electric field gradients on a coarser k-mesh as a check (11 atoms, 384 k-points): 41 s on 4 vCPUs (Intel Xeon).", "r²SCAN single point (11 atoms, 384 k-points): 14 s on 16 vCPUs (AMD EPYC).", "Together these used 10 vCPU-minutes."]}}